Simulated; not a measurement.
{"formula": "BaNb2O3(PO4)2", "space_group": "R-3c", "property": "surface energy and band edges", "of": {"face": "(0 0 0 1)", "termination": "half a plane of Ba, with O at 0.52 Å beneath it as cut"}, "method": {"name": "r²SCAN on a slab, with HSE06 for the band edges that are marked so", "program": "dft", "known_error": "In our tests on ten faces, ionisation energies were on average 0.4 eV off in HSE06 and 0.8 in r²SCAN, and up to 1.1 and 1.7 too low (MgO), and seven faces' affinities 0.3 and 0.4 eV off on average, and up to 0.9 and 1.2; the surface energy is untested."}, "notes": ["The cut leaves half of one plane on each side, and a face that ends in a whole plane can have very different values.", "The cut breaks 26.7 Ba–O (2.98 to 3.00 Å) bonds per nm², for the two new faces together.", "The slab is bare and stoichiometric. A learned potential (PET-OMat) chose its cut and starting positions, from which r²SCAN relaxed it, with its middle held. A reconstruction may have been missed.", "The remaining notes are on the crystal's structure and ground state.", "In a wide-gap oxide of Ti, V, Nb, Ta, Mo or W, the gap in r²SCAN is typically 0 to 15% below the measured edge of absorption, by our tests."], "structure": {"cell": {"a": 5.089, "c": 59.069}, "sites": [["Ba", "6b", 0, 0, 0], ["Nb", "12c", 0, 0, 0.0656], ["P", "12c", 0, 0, 0.2009], ["O", "12c", 0, 0, 0.1754], ["O", "18e", 0.3856, 0, 0.25], ["O", "36f", 0.0138, 0.4339, 0.3765]], "relaxed_in": "r²SCAN", "starting_structure": "a calculated one from the Materials Cloud three-dimensional crystals database, as copied in the data set Massive Atomic Diversity", "slab": {"atoms": 128, "thickness_A": 39.4, "surface_cell": {"a": 5.09, "b": 8.82, "gamma": 90.0}}}, "values": {"surface_energy_J_per_m2": 0.62, "ionisation_energy_eV": 5.4, "electron_affinity_eV": 2.28, "ionisation_energy_hse06_eV": 6.2, "electron_affinity_hse06_eV": 2.03, "gap_at_face_eV": 3.12, "tensile_surface_stress_averaged_over_directions_N_per_m": -0.2, "outer_atoms_move_out_from_slab_middle_A": {"Ba": -0.41}}, "ground_state": {"method": "r²SCAN", "program": "dft", "energy_above_hull_meV_per_atom": 0, "magnetic_order": "none"}, "run_times": {"this_property": ["The learned potential PET-OMat, first guess at the structure, which DFT may not use (32 atoms): 10 s on 4 vCPUs (Intel Xeon).", "The learned potential PET-OMat, screening and relaxations of candidate slabs, 4 runs: from 5.8 min (at most 128 atoms, 1 face) to 17 min (at most 128 atoms, 10 faces) on 16 vCPUs (AMD EPYC), summing to 45 min.", "r²SCAN relaxation in a fixed cell, 6 runs (cell with vacuum): from 43 s (64 atoms, 8 k-points, 9 steps) to 4.8 min (192 atoms, 5 k-points, 11 steps) on 16 vCPUs (AMD EPYC), summing to 13 min.", "r²SCAN single point, 10 runs: from 14 s (64 atoms, 6 k-points, cell with vacuum) to 2.4 min (192 atoms, 6 k-points, cell with vacuum) on 16 vCPUs (AMD EPYC), summing to 9.0 min.", "r²SCAN single point, 2 runs (32 atoms): 20 s (24 k-points) and 33 s (72 k-points) on 4 vCPUs (AMD EPYC).", "r²SCAN single point with band energies, 3 runs (cell with vacuum): from 2.6 min (128 atoms, 12 k-points, bands at 29 k-points) to 4.6 min (192 atoms, 6 k-points, bands at 14 k-points) on 16 vCPUs (AMD EPYC), summing to 9.9 min.", "r²SCAN single point with band energies (32 atoms, 16 k-points, bands at 1 k-point): 9 s on 4 vCPUs (AMD EPYC).", "HSE06 single point, 4 runs: from 17 s (32 atoms, 16 k-points) to 12 min (128 atoms, 4 k-points, cell with vacuum) on 16 vCPUs (AMD EPYC), summing to 16 min.", "Together these used 25 vCPU-hours.", "These runs were for 3 cuts of its faces together."]}}